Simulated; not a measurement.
{"formula": "CaBiPuO6", "space_group": "P-31c", "property": "band gap", "method": {"name": "HSE06, without phonons or spin–orbit coupling", "program": "dft", "known_error": "We have no test on such magnets, and in our tests on four magnetic dioxides of actinides HSE06 missed the measured gap by 0.3 eV on average."}, "notes": ["Spin–orbit coupling, which is left out, splits a partly filled f shell, and may change this gap markedly.", "Coordinates of k are in the reciprocal axes of the conventional cell.", "The remaining notes are on the crystal's structure and ground state.", "A partly filled 5f shell has several states in r²SCAN, and a calculation can end in one that is up to 0.1 eV per atom above the lowest, with another gap and another ranking of the magnetic orders.", "r²SCAN puts the filled 5f levels of plutonium too high and the empty ones too low, so the real gap may be much wider than r²SCAN's, as it was by 1.5 to 2 eV in our tests of three dioxides.", "r²SCAN can choose the wrong magnetic order, or give one to a crystal that really has none."], "caution": "The crystal's structure or ground state is in some doubt; see the notes after the results.", "structure": {"cell": {"a": 5.812, "c": 9.355}, "sites": [["Ca", "2b", 0, 0, 0], ["Bi", "2c", "1/3", "2/3", 0.25], ["Pu", "2d", "2/3", "1/3", 0.25], ["O", "12i", 0.0427, 0.376, 0.6338]], "relaxed_in": "r²SCAN", "starting_structure": "a calculated one from the Alexandria database"}, "values": {"band_gap_eV": 2.7, "gap_type": "direct", "valence_top_at": "M", "conduction_bottom_at": "M", "least_direct_gap_eV": 2.7, "band_gap_with_spin_orbit_eV": null}, "ground_state": {"method": "r²SCAN", "program": "dft", "energy_above_hull_meV_per_atom": 83, "band_gap_eV": 1.87, "band_gap_with_spin_orbit_eV": 1.5, "magnetic_order": "ferromagnetic", "kind_of_order_is_decided_in_this_method": false}, "notes_on_the_results": {"notes": ["Both edges belong to the majority spin.", "The valence bands are as high at a point near k = (0.46, 0.08, 0.18), to within 0.01 eV.", "HSE06 with spin–orbit coupling isn't set up here for magnets. The change that the coupling makes in r²SCAN would leave a gap of 2.33 eV, but what it does to this partly filled shell there needn't hold in HSE06.", "The remaining notes are on the crystal's structure and ground state.", "The ground state's moments on plutonium are the spins alone, without the orbital moments that spin–orbit coupling brings. The real moments on plutonium, and their order, may be quite different, or they may vanish.", "The magnetic order is undecided, since the lowest states are too close to rank with confidence."]}, "run_times": {"this_property": ["HSE06 single point with band energies, 2 runs (18 atoms, 24 k-points, bands at 2 k-points, spin-polarised): 2.2 to 3.6 min each on 16 vCPUs (Intel Xeon).", "PBEsol+U single point, 2 runs (18 atoms, 12 k-points, spin-polarised): 17 to 21 s each on 4 vCPUs (Intel Xeon).", "PBEsol+U search for the lowest filling of the orbitals (18 atoms, 12 k-points, spin-polarised, light settings): 2.4 min on 4 vCPUs (Intel Xeon).", "Together these used 1.8 vCPU-hours."]}}